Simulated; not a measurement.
{"formula": "CuInSe2", "space_group": "I-42d", "property": "sound speeds, the Debye temperature, and rough estimates of the thermal conductivity", "method": {"name": "Christoffel's equation for sound, starting from the crystal as relaxed in r²SCAN", "program": "dft", "run_in": "r²SCAN", "by_quantity": ["Debye temperature, longitudinal speed of sound, transverse speed of sound: r²SCAN, from the elastic constants"], "in_general": "The elastic constants, from strained cells in the ground state's own method, give the speeds and the Debye temperature. Cahill's model gives the conductivity of a glass, and Slack's formula a rough one for the crystal, with no scattering calculated and the anharmonicity guessed from Poisson's ratio. In our test on 51 measured crystals, with r²SCAN's elastic constants, Slack's was typically off by a factor of 2.6, either way. The ground state's own program gives the stresses. Our own scripts fit the elastic constants to them, and apply the published formulas."}, "values": {"longitudinal_sound_speed_of_a_polycrystal_in_km/s": 4.04, "shear_sound_speed_of_a_polycrystal_in_km/s": 2.03, "Debye_mean_of_the_sound_speeds_in_km/s": 2.25, "highest_sound_speed_in_any_direction_in_km/s": 4.31, "lowest_sound_speed_in_any_direction_in_km/s": 1.56, "acoustic_impedance_of_a_polycrystal_in_MRayl": 22.9, "Debye_temperature_from_the_elastic_constants_in_K": 230, "least_lattice_thermal_conductivity_at_300_K_by_Cahill's_model_in_W/(m_K)": 0.51, "lattice_thermal_conductivity_at_300_K_by_Slack's_formula_in_W/(m_K)": null}, "structure": {"cell": {"a": 5.803, "c": 11.672}, "sites": [["Cu", "4a", 0, 0, 0], ["In", "4b", 0, 0, 0.5], ["Se", "8d", 0.2203, 0.25, 0.125]], "relaxed_in": "r²SCAN", "starting_structure": "a measured one from the Crystallography Open Database"}, "notes_on_the_results": {"notes": ["Sound, from the elastic constants by the DFT code's r²SCAN: in a polycrystal 4.04 km/s lengthwise and 2.03 in shear, from a bulk modulus of 61.3 GPa, a shear modulus of 23.4 GPa and a density of 5.68 g/cm³. Its acoustic impedance is 22.9 MRayl.", "The three waves' speeds in km/s are 3.74, 2.43 and 2.41 along a; 3.76, 2.43 and 2.43 along c. Over all directions they range from 1.56 to 4.31.", "Debye temperature: 230 K, from a mean speed of 2.25 km/s, which is over the single crystal's directions and weights the slowest waves most.", "Cahill's model gives 0.51 W/(m K) at 300 K for the conductivity that its lattice would have as a glass, which is roughly the least that it could have.", "In r²SCAN it is a metal, whose electrons carry and scatter heat, so Slack's estimate is left out."]}, "run_times": {"this_calculation": ["r²SCAN relaxation in a fixed cell for the elastic constants, 4 runs (8 atoms, 12×12×12 k-mesh): from 99 s (5 steps) to 12 min (6 steps) on 16 vCPUs, summing to 22 min."]}}